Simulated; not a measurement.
{"formula": "CaNiSc4O8", "space_group": "R3m", "property": "electric field gradients and quadrupole couplings", "method": {"name": "r²SCAN+U (U = 2.4 eV on Ni)", "program": "our DFT code", "known_error": "In our tests on 74 crystals, none a known magnet or with a U, 83 quadrupole couplings lay typically 10% from the measured ones, but small ones can be far off, and in four salts with nearly degenerate d orbitals Fe's Mössbauer splittings were mostly 1.6 to 3 times too large."}, "notes": ["The gradients are for atoms at rest. Vzz is the tensor's principal value of largest size. A coupling is the size of eQVzz/h, for the isotope's tabulated quadrupole moment Q (Stone, IAEA, INDC(NDS)-0833, 2021). A site's number counts its element's sites in the structure's order.", "The gradient at Ni is less sure than the known error says. In our repeats of gradients over 0.3 × 10²¹ V/m² that passed our other checks, our DFT code's and VASP's sizes differed by over a quarter at 17 of 48 sites of Ni and 12 of 44 of Ir, against 4% of all others.", "The gradients are those of the magnetic state, whose order, uneven filling of the orbitals or slight distortion can give a site a gradient or an asymmetry that the structure's symmetry forbids. Where it makes a site's atoms differ, the largest is given. An NQR line leaves out the hyperfine field of that order, which would split it.", "The remaining notes are on the crystal's structure and ground state.", "In our tests on oxides of divalent Mn or Ni, the gap in r²SCAN with a U was mostly too narrow, by up to 1.8 eV.", "r²SCAN+U can choose the wrong magnetic order, or give one to a crystal that really has none."], "structure": {"cell": {"a": 6.331, "c": 15.156}, "sites": [["Ca", "3a", 0, 0, 0], ["Ni", "3a", 0, 0, 0.3758], ["Sc", "3a", 0, 0, 0.7541], ["Sc", "9b", 0.1633, 0.8367, 0.2119], ["O", "3a", 0, 0, 0.1429], ["O", "3a", 0, 0, 0.6202], ["O", "9b", 0.159, 0.841, 0.4647], ["O", "9b", 0.188, 0.812, 0.9546]], "relaxed_in": "r²SCAN+U (U = 2.4 eV on Ni)", "starting_structure": "a calculated one from the Alexandria database"}, "values": {"sites": {"Ca": {"Vzz_1e21_V_per_m2": 0.68, "asymmetry": 0.0, "isotope": "43Ca", "quadrupole_coupling_size_MHz": 0.67, "highest_NQR_line_MHz": 0.143}, "Ni": {"Vzz_1e21_V_per_m2": 0.45, "asymmetry": 0.0, "isotope": "61Ni", "quadrupole_coupling_size_MHz": 1.75, "highest_NQR_line_MHz": 0.873}, "Sc1": {"Vzz_1e21_V_per_m2": 0.6, "asymmetry": 0.0, "Vzz_axis": "along c (towards a neighbouring O)", "isotope": "45Sc", "quadrupole_coupling_size_MHz": 3.2, "highest_NQR_line_MHz": 0.685}, "Sc2": {"Vzz_1e21_V_per_m2": -2.3, "asymmetry": 0.67, "Vzz_axis": "at 48° to its shortest bond (to O)", "isotope": "45Sc", "quadrupole_coupling_size_MHz": 12.2, "highest_NQR_line_MHz": 2.5}, "O1": {"Vzz_1e21_V_per_m2": -1.72, "asymmetry": 0.0, "isotope": "17O", "quadrupole_coupling_size_MHz": 1.06, "highest_NQR_line_MHz": 0.319}, "O2": {"Vzz_1e21_V_per_m2": 0.17, "asymmetry": 0.0, "isotope": "17O", "quadrupole_coupling_size_MHz": 0.105, "highest_NQR_line_MHz": 0.032}, "O3": {"Vzz_1e21_V_per_m2": 2.3, "asymmetry": 0.1, "isotope": "17O", "quadrupole_coupling_size_MHz": 1.42, "highest_NQR_line_MHz": 0.426}, "O4": {"Vzz_1e21_V_per_m2": 3.18, "asymmetry": 0.65, "isotope": "17O", "quadrupole_coupling_size_MHz": 1.97, "highest_NQR_line_MHz": 0.553}}}, "ground_state": {"method": "r²SCAN+U", "program": "our DFT code", "energy_above_hull_meV_per_atom": 83, "magnetic_order": "antiferromagnetic"}, "run_times": {"this_property": ["Our DFT code, r²SCAN+U single point with electric field gradients (28 atoms, 108 k-points, spin-polarised): 21 s on 16 vCPUs (AMD EPYC)."]}}